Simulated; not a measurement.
{"formula": "Li2HfTeO6", "space_group": "R3", "property": "band gap under pressure", "method": {"name": "r²SCAN, from cells of slightly less and more volume with the shape and atoms relaxed, at 0 K", "program": "dft", "known_error": "In our tests of r²SCAN on nine mostly stiff crystals without moments, the gap's dE/d ln V was on average 1.0 eV from the measured one and its dE/dP 7 meV per GPa, though a soft crystal's error per GPa can be many times that."}, "notes": ["The slopes leave out spin–orbit coupling, which can change them.", "The remaining notes are on the crystal's structure and ground state.", "The gap in r²SCAN is typically 20 to 30% too narrow, by our tests."], "structure": {"cell": {"a": 5.154, "c": 13.817}, "sites": [["Li", "3a", 0, 0, 0], ["Li", "3a", 0, 0, 0.4906], ["Hf", "3a", 0, 0, 0.2147], ["Te", "3a", 0, 0, 0.7109], ["O", "9b", 0.0045, 0.3751, 0.4521], ["O", "9b", 0.0482, 0.689, 0.292]], "relaxed_in": "r²SCAN", "starting_structure": "a calculated one, made by putting other elements into a structure from the Materials Project or the Crystallography Open Database and relaxing it with the learned potential PET-OMat"}, "values": {"gap_slope_with_pressure_meV_per_GPa": 40.1, "gap_slope_with_log_volume_eV": -5.56, "least_direct_gap_slope_with_log_volume_eV": -6.47, "hydrostatic_bulk_modulus_GPa": 138}, "ground_state": {"method": "r²SCAN", "program": "dft", "energy_above_hull_meV_per_atom": 0, "band_gap_eV": 3.96, "band_gap_with_spin_orbit_eV": 3.96, "magnetic_order": "none"}, "notes_on_the_results": {"notes": ["With 2% less and more volume (steps of 0.02 in ln V), and the shape and atoms relaxed, the pressure changes by +2.88 and −2.66 GPa, which is a bulk modulus of 138 GPa. Each 1% of volume changes a by 0.38% and c by 0.24%.", "The r²SCAN gap changes by +111 meV when squeezed and by −111 meV when stretched, so dE/d ln V is −5.56 eV and dE/dP is 40.1 meV per GPa.", "The least direct gap changes by +126 meV when squeezed and by −133 meV when stretched, so its dE/d ln V is −6.47 eV and its dE/dP is 46.7 meV per GPa."]}, "run_times": {"this_property": ["r²SCAN relaxation in a fixed cell, 5 runs (10 atoms, 7×7×7 k-mesh): from 7 s (3 steps) to 29 s (7 steps) on 16 vCPUs, summing to 86 s.", "r²SCAN single point with band energies, 3 runs (10 atoms, 98 k-points, bands at 43 k-points): 16 to 17 s each on 4 vCPUs (Intel Xeon), summing to 50 s.", "Together these used 26 vCPU-minutes."]}}